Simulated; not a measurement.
{"formula": "CaSnI", "space_group": "R-3m", "property": "relaxed structure and formation energy", "method": {"name": "r²SCAN+rVV10", "program": "dft", "known_error": "On layered crystals in our tests, it missed measured formation enthalpies by 0.08 eV per atom and volumes by 1.9% on average. Its competing phases and elements may have used any of our builds. Put on one zero, their energies agreed within 0.13 meV per atom in nine of ten, but about one magnetic run in fifty ended in another state."}, "notes": ["A learned potential took the relaxation's first steps, and DFT finished it. No distortion of lower symmetry was looked for, except any that an order of spins or orbitals brings, so the crystal may be unstable against one.", "The values with spin–orbit coupling rest on a further run, with no atom moved. All the others leave it out.", "The hull is built from a list of measured and predicted phases of these elements, in the same method. Most of those were relaxed by a learned potential and then loosely by DFT, which in a few left the potential's cell as it was.", "The formation energy is relative to fcc Ca, grey Sn and solid I₂.", "Our list of phases has no other structure of this formula, so none was compared."], "caution": "Some of these results are doubtful; see the notes after them.", "values": {"formation_energy_eV_per_atom": -1.167, "energy_above_hull_meV_per_atom": 41, "cohesive_energy_eV_per_atom": 3.54, "band_gap_eV": 0.77, "gap_is_direct": false, "least_direct_gap_eV": 1.14, "density_g_per_cm3": 4.51, "volume_Å3_per_atom": 35.07, "magnetic_order": "none", "formation_energy_with_spin_orbit_eV_per_atom": -1.158, "band_gap_with_spin_orbit_eV": 0.69, "least_direct_gap_with_spin_orbit_eV": 1.01, "dimensions_of_bonding": 2, "is_polar": false, "nearest_neighbours_Å": {"Sn–Sn": 2.88, "Ca–I": 3.12}, "neighbours": {"Ca": "3 I at 3.12 Å and 3 Sn at 3.25 Å", "Sn": "3 Sn at 2.88 Å and 3 Ca at 3.25 Å", "I": "3 Ca at 3.12 Å [ICa₃ trigonal pyramid]"}, "lowest_mixture_of_other_formulas": [{"formula": "CaI2", "space_group": "P-3m1", "share_of_atoms": 0.5, "formation_energy_eV_per_atom": -1.849, "structure_is_from": "the Materials Project"}, {"formula": "CaSn2", "space_group": "R-3m", "share_of_atoms": 0.5, "formation_energy_eV_per_atom": -0.566, "structure_is_by_analogy": true}], "energy_above_that_mixture_meV_per_atom": 41}, "structure": {"cell": {"a": 4.453, "c": 36.762}, "sites": [["Ca", "6c", 0, 0, 0.0717], ["Sn", "6c", 0, 0, 0.3509], ["I", "6c", 0, 0, 0.2136]], "relaxed_in": "r²SCAN+rVV10", "before_relaxation": {"source": "a calculated one from the Alexandria database", "space_group": "R-3m", "cell": {"a": 4.51, "c": 38.393}, "sites": [["Ca", "6c", 0, 0, 0.0692], ["Sn", "6c", 0, 0, 0.3505], ["I", "6c", 0, 0, 0.2183]]}}, "notes_on_the_results": {"notes": ["Through its 3 I, Ca shares corners with 6 Ca (Ca–I–Ca 91°). That count leaves out Sn.", "The strongest bonds, judged by their lengths, form layers, and the shortest contact between those is I–I at 4.30 Å.", "No moments survive from a start with parallel spins.", "The band gap is indirect, from the zone-boundary point k = (0, 0, 1.5) to the zone-boundary point k = (0, 0.5, 1). The least direct gap lies at the zone-boundary point k = (0, 0, 1.5). Here k is in the reciprocal axes of the conventional cell.", "At its size, the gap in r²SCAN+rVV10 is typically 20 to 40% too narrow, by our tests, and can be under half the real one."]}, "run_times": {"relaxation_and_ground_state": ["The learned potential PET-MAD, first guess at the structure, which DFT may not use (6 atoms): 11 s on 4 vCPUs (Intel Xeon).", "r²SCAN+rVV10 single point, 2 runs (6 atoms): 5 s (100 k-points) and 12 s (50 k-points, spin-polarised) on 4 vCPUs (Intel Xeon).", "r²SCAN+rVV10 relaxation (6 atoms, 100 k-points, 7 steps): 26 s on 4 vCPUs (Intel Xeon).", "r²SCAN+rVV10 relaxation (6 atoms, 196 k-points, 4 steps): 7 s on 16 vCPUs (Intel Xeon).", "r²SCAN+rVV10 single point with band energies, 2 runs (6 atoms, 98 k-points): 9 s (bands at 27 k-points) and 28 s (bands at 89 k-points) on 4 vCPUs (Intel Xeon).", "r²SCAN+rVV10+SOC single point with band energies (6 atoms, 100 k-points, bands at 10 k-points): 8 s on 16 vCPUs (Intel Xeon).", "Together these used 10 vCPU-minutes."]}}